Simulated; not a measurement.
{"title": "A matched pair for the selective deposition of C-doped Si: SiH₃Me, with no inhibitor, on bare Si and on SiO₂", "precursor": "SiH₃Me [methylsilane]", "series": ["Selective deposition: SiH₃Me [methylsilane], with no inhibitor, on two surfaces. The first is each member in turn, and the second is amorphous SiO₂ with 4.1 OH per nm²", "Selective deposition: each precursor, with no inhibitor, on two surfaces. The first is bare Si(100), with buckled dimers (p(2×2)), and the second is amorphous SiO₂ with 4.1 OH per nm²", "Selective deposition: SiH₃Me [methylsilane], with no inhibitor, on two surfaces. The first is bare Si(100), with buckled dimers (p(2×2)), and the second is each member in turn"], "method": "Plane-wave PAW DFT, on periodic slabs. Learned potentials quenched any glass and proposed the poses and paths, and r²SCAN+rVV10 refined the lowest, so it gives the structures, bond lengths and charges. The other functionals' energies are single points on those structures, with hybrids only where the slab has a gap. A lower pose or path may exist, and only a few sorts of first reaction were searched.", "known_errors": "Such calculations failed our test of whether they predict a measured selectivity. A kinetic rule, which we fixed beforehand, turned their energies into a call of growth on one surface, on the other, or with no selectivity. It was right for 22 of 50 published cases (44%), where always saying “no selectivity” is right for 25. Of the 25 selective cases it got 6 and had 3 backwards, and it called 9 of the other 25 selective. Where all the functionals agreed it was right for 19 of 38. On 24 further cases it got 11, as does that same guess. This tests the slabs, the energies and that rule together, and says nothing of any one energy's accuracy. The simpler comparisons of rates that are given here weren't tested themselves, and neither they nor the methods' agreement should be read as a forecast of whether or where a film grows. Each surface is one small, ideal patch, which is taken to stay as it is. A rate is that of the most reactive site that was found, however scarce, so a face with few such sites can seem as reactive as one with many. Steps, grain boundaries, dirt, later reactions, the precursor's decomposition in the gas and the growth of nuclei are left out, so a ratio of first steps' rates isn't a film's selectivity. This method's transition states missed our check against measurements: r²SCAN+rVV10 put 18 of 19, mostly of small molecules on silicon and metals, lower against the gas than experiments do, and was off by 0.38 eV on average (76% of their mean size, or 3.7 decades in a rate at 250 °C), and rev-vdW-DF2 by 0.30 eV (59%). A second check judged r²SCAN+rVV10's mean errors by pass marks that we fixed beforehand. Its measurements are mostly of small molecules, and its desorptions mostly of weakly bound ones, near 200 K. The 55 free-energy barriers to desorption from metals were 22% off, mostly too high, which passes, but is no better than guessing one value for all (rev-vdW-DF2 was 30% off, mostly too low, and misses). Without Au and Ag r²SCAN+rVV10's error is 32%, which would miss. The 31 on bare oxides and graphite were 18% off, which passes (rev-vdW-DF2 was 29% off, and misses). The 20 prefactors of desorption were 1.5 decades off, mostly too high, which only just passes, but is no better than guessing one value for all. The 16 free-energy barriers to a first reaction on metals were 26% off, mostly too low, which misses (rev-vdW-DF2 was 26% off, mostly too low, and misses). The 14 free-energy barriers to a layer's decomposition on metals were 51% off, mostly too high, which misses, and is no better than guessing one value for all (rev-vdW-DF2 was 50% off, and misses). The worst was four times too high, in a perfect layer that left its fragments no free site, and 3 more layers gave no value. The 10 chances that a precursor reacts at a collision were 4.2 decades off, too high in 8, which misses, and is no better than guessing one value for all (rev-vdW-DF2 was 4.0 decades off, too high in 8, and misses). About half of those references are our estimates from the dose that saturates a face, whereas the calculation is for its best site. The 12 chances that H₂ or CH₄ reacts at a collision with a metal were 1.6 decades off, too high in 12, which passes (rev-vdW-DF2 was 1.0 decades off, too high in 10, and passes). The 43 full layers' densities were 27% off, which misses. On metals the outcome was right for 42 of 43 molecules that react on heating, and 18 of 27 that leave whole, which misses. Another 5 of its slowest cases hadn't ended. No rate was checked for a precursor of Mo, Ru or Hf, on a native oxide, or for any precursor on a layer. The SiO₂ slab isn't in its lowest form. The values here count from the slab as it was prepared, unless they say otherwise.", "definitions": "Energies are electronic ones, in eV, with no zero-point term. A binding energy, a top and a reaction energy count from the surface and the molecule apart, and are negative where they lie lower. A reaction's top is its highest saddle, or what stands in for one, and its products may lie higher still. Its barrier is that top above the whole molecule's bound state, as it's given. No barrier was searched between that state and the gas or a path's start, so the desorption barrier is taken as the binding's size. A reaction's values are those of the site where its path was followed, and its product may lie lower at another. A table of the fastest reaction's rates takes each method's own fastest at each temperature. A star marks what is bound to the surface, and ·H a molecule or ligand that has taken up a hydrogen.", "rates": {"about": "Rates are by transition-state theory, from each named method's energies on r²SCAN+rVV10's structures, with a value for each temperature. The spread is the range of the methods' logarithms. rev-vdW-DF2 and optB88-vdW are close kin, so their agreement shows little. Gases are ideal, with their translation, rigid rotation, symmetry number and spin. Calculated vibrations are r²SCAN+rVV10's harmonic ones, of the whole molecule and of the surface's light atoms that it engages. A small imaginary one counts as real, and any under 50 cm⁻¹ is raised to that. Every site is taken to cover 0.2 nm², to match the calculated one, to ignore its neighbours and to trap each molecule that strikes it while it's empty. Desorption follows from that by detailed balance. “At once” marks a constant over kT/h, about 10¹³ s⁻¹, where this theory fails and no spread is given. A reaction's rate is how fast an unreacted site is converted for good, if that were its only reaction. A product can fall back until its by-product leaves, or until a further step uses it up, which is assumed to take a second. Only the time that a site spends unreacted is counted, so a rate can exceed that step's. The rate includes the wait for a molecule, so it can't exceed the collisions, and methods that all reach that limit may still differ on the barrier. Tunnelling, other conformers and a weakly bound molecule's free gliding are left out, so the spread isn't the whole error. These are single steps on an ideal face, and not rates of growth.", "celsius": [400, 500, 600], "pressures_Pa": {"precursor": 10}}, "surfaces": {"bare Si": {"is": "bare Si(100), with buckled dimers (p(2×2))", "note": "The p(2×2) buckling stands in for the real face's closely related c(4×2).", "slab's_band_edges_from_the_vacuum_eV": {"r²SCAN+rVV10": {"highest_filled": -5.35, "lowest_empty": -4.9}, "HSE06-D3(BJ)": {"highest_filled": -5.51, "lowest_empty": -4.7}}}, "SiO₂": {"is": "amorphous SiO₂ with 4.1 OH per nm²", "note": "This is one patch of 1.5 nm² of one glass, whose sites differ from each other and from other patches'. It has strained small rings, and hollows about 5 Å deep.", "slab's_band_edges_from_the_vacuum_eV": {"r²SCAN+rVV10": {"highest_filled": -8.15, "lowest_empty": -1.93}, "HSE06-D3(BJ)": {"highest_filled": -9.09, "lowest_empty": -1.75}}}}, "precursor_on_the_clean_surfaces": {"SiO₂": {"cell": "1.45 nm², 101 atoms before the gas, 1×1 k-points and 540 eV", "whole_molecule": {"held_by": "no bond or hydrogen bond, going by distances", "shortest_distances_Å": {"its H to the face's H": 2.08}, "bader_charge_of_the_bound_molecule_e": 0.02, "binding_energy_eV": {"r²SCAN+rVV10": -0.48, "rev-vdW-DF2": -0.48, "optB88-vdW": -0.65, "HSE06-D3(BJ)": -0.6, "ωB97M-V": -0.53, "spread": "0.17 eV (35%)"}, "vibrations": "calculated", "desorption": {"log10_prefactor_per_second_at_500_C": 14.6, "log10_rate_constant_per_second": {"r²SCAN+rVV10": [12.2, 12.5, 12.7], "rev-vdW-DF2": [12.2, 12.5, 12.7], "optB88-vdW": [10.9, 11.4, 11.7], "HSE06-D3(BJ)": [11.3, 11.7, 12.0], "ωB97M-V": [11.8, 12.2, 12.4], "spread": [1.3, 1.1, 1.0]}}}, "fastest_reaction_by_r²SCAN+rVV10_at_500_C": {"equation": "O–H* + SiH₃Me → O–SiH₂Me* + H₂", "sort": "exchange of its H with the face's O–H", "lengths_at_its_top_Å": {"O–H, parting": 1.18, "Si–H, parting": 1.72, "H–H, forming": 1.03, "Si–O, forming": 1.84}, "barrier_eV": {"r²SCAN+rVV10": 1.49, "rev-vdW-DF2": 1.5, "optB88-vdW": 1.56, "HSE06-D3(BJ)": 1.64, "ωB97M-V": 1.78, "spread": "0.29 eV (19%)"}, "top_eV": {"r²SCAN+rVV10": 1.01, "rev-vdW-DF2": 1.02, "optB88-vdW": 0.91, "HSE06-D3(BJ)": 1.05, "ωB97M-V": 1.25, "spread": "0.34 eV (34%)"}, "reaction_energy_with_the_by_product_in_the_gas_eV": {"r²SCAN+rVV10": -1.1, "rev-vdW-DF2": -1.08, "optB88-vdW": -1.28, "HSE06-D3(BJ)": -1.07, "ωB97M-V": -1.13, "spread": "0.21 eV (19%)"}, "desorption_barrier_of_the_by_product_eV": {"r²SCAN+rVV10": 0.04, "rev-vdW-DF2": 0.05, "optB88-vdW": 0.07, "HSE06-D3(BJ)": 0.06, "ωB97M-V": 0.05, "spread": "0.03 eV"}, "vibrations": "calculated", "log10_prefactor_per_second_at_500_C": 10.8}, "log10_rate_of_the_fastest_reaction_per_site_per_second": {"r²SCAN+rVV10": [-6.8, -5.9, -5.2], "rev-vdW-DF2": [-6.9, -5.9, -5.2], "optB88-vdW": [-6.0, -5.2, -4.5], "HSE06-D3(BJ)": [-7.1, -6.1, -5.4], "ωB97M-V": [-8.6, -7.5, -6.5], "spread": [2.6, 2.3, 2.0]}}}, "comparison": {"about": "These are calculated steps on ideal slabs, and no forecast of whether or where a film grows, even where the methods agree. A rule that we built on such steps called 22 of 50 published cases of selective deposition rightly (44%), where always saying “no selectivity” gets 25. What follows comes from the same states as the rates above. The precursor's uptake is how often an empty site gains it for at least a second. Where the bound molecule stays that long, every collision is assumed to count, less any that a calculated saddle before that state turns back. Otherwise it's the collisions times the chance of its likeliest reaction that leaves its central atom there. It has a range where a product can fall back or carry that atom off, or where the whole molecule, if it ignored its neighbours, would fill most sites but leaves within a second, as the further step that uses that state up takes a second or no time. Where r²SCAN+rVV10 has a by-product leave within that second, its calculated exit is the further step, and gives no range.", "log10_of_the_precursor's_uptake_on_bare Si_over_that_on_SiO₂": {"r²SCAN+rVV10": [9.8, 8.5, "6.7 to 7.7"], "rev-vdW-DF2": [8.9, 7.5, "5.4 to 7.1"], "optB88-vdW": [8.1, 7.0, "5.3 to 6.5"], "HSE06-D3(BJ)": [10.6, 9.2, "7.3 to 8.4"], "spread": [2.5, 2.2, 2.0]}, "at_500_C": "By r²SCAN+rVV10, on bare Si the precursor is taken up by reacting (SiH₃Me → SiH₂Me* + H*), at about 10^3 s⁻¹. On bare Si a reaction whose path wasn't found could be faster. On SiO₂ the precursor is taken up by reacting (O–H* + SiH₃Me → O–SiH₂Me* + H₂), at about 10^-6 s⁻¹. Its calculated uptake is at least tenfold faster on bare Si by all 4 methods."}, "run_times": {"about": "Measured hours of all the calculations that this pair draws on, most of which other records share. A card is a GPU.", "programs": ["dft", "dft", "PET-MAD-S 1.6.0", "simple-dftd3 1.7"], "r²SCAN+rVV10": {"core_hours": 87.67}, "rev-vdW-DF2": {"core_hours": 5.43}, "optB88-vdW": {"core_hours": 4.31}, "HSE06-D3(BJ)": {"core_hours": 17.33}, "ωB97M-V": {"core_hours": 15.55, "card_hours": 0.01}, "searches, and other runs": {"core_hours": 40.44, "card_hours": 0.06}}}